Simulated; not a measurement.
{"formula": "BaSrZn5", "space_group": "Pnma", "property": "plasma frequency and Fermi velocity", "method": {"name": "r²SCAN", "program": "The DFT code and BoltzTraP2 26.3.1", "known_error": "In our tests on 28 metals, its plasma frequencies missed the measured ones by 13% in the median and were mostly too high, most of all in the magnets Fe and FeSn, at 1.7 and 2.6 times the measured."}, "notes": ["BoltzTraP2 interpolated the bands from 1040 irreducible k-points. The sums over the Fermi surface are at 300 K, without spin–orbit coupling. The plasma frequency is Drude's, unscreened. All electrons are taken to have one mean free path λ, which isn't calculated. Correlations that make electrons heavier are left out."], "structure": {"cell": {"a": 10.145, "b": 6.056, "c": 10.537}, "sites": [["Ba", "4c", 0.2357, 0.25, 0.0769], ["Sr", "4c", 0.1184, 0.25, 0.4059], ["Zn", "4c", 0.237, 0.25, 0.7435], ["Zn", "4c", 0.4173, 0.25, 0.5604], ["Zn", "4c", 0.4788, 0.25, 0.8111], ["Zn", "8d", 0.0779, 0.5435, 0.8403]], "relaxed_in": "r²SCAN", "starting_structure": "a calculated one from the Alexandria database"}, "values": {"plasma_frequency_eV": 2.73, "rms_fermi_velocity_1e5_m_per_s": 4.05, "resistivity_times_mean_free_path_1e-16_ohm_m2": 29.6, "lowest_plasma_frequency_eV": 1.9, "highest_plasma_frequency_eV": 3.08, "resistivity_times_mean_free_path_along_best_axis_1e-16_ohm_m2": 23.5, "resistivity_times_mean_free_path_along_worst_axis_1e-16_ohm_m2": 48.3}, "ground_state": {"method": "r²SCAN", "program": "dft", "energy_above_hull_meV_per_atom": 13, "magnetic_order": "none"}, "notes_on_the_results": {"notes": ["The plasma frequency is 3.08 eV along a, 3.04 along b and 1.90 along c, with a root mean square of 2.73. On their own k-mesh, these sums have 0.40 states per eV and atom at the Fermi level.", "The resistivity times λ is 23.5 × 10⁻¹⁶ Ω m² along a, 26.3 along b and 48.3 along c, with a harmonic mean of 29.6."]}, "run_times": {"this_property": ["r²SCAN single point with band energies, 9 runs (28 atoms, 72 k-points): from 45 s (bands at 35 k-points) to 3.3 min (bands at 1,040 k-points) on 16 vCPUs, summing to 16 min.", "BoltzTraP2, band interpolation and Boltzmann transport, 5 runs (28 atoms, 14 bands): from 3 s (35 irreducible k-points) to 11 s (1,040 irreducible k-points) on 4 vCPUs (AMD EPYC), summing to 27 s.", "Together these used 4.2 vCPU-hours."]}}